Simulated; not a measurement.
{"formula": "Rb2BaCaCl6", "space_group": "P2_1/c", "property": "band gap", "method": {"name": "HSE06, without phonons or spin–orbit coupling, but for the values that name the coupling", "program": "dft"}, "notes": ["Coordinates of k are in the reciprocal axes of the conventional cell."], "structure": {"cell": {"a": 7.516, "b": 8.002, "c": 13.178, "beta": 124.28}, "sites": [["Rb", "4e", 0.2775, 0.0746, 0.7512], ["Ba", "2a", 0, 0, 0], ["Ca", "2d", 0.5, 0, 0.5], ["Cl", "4e", 0.1531, 0.0376, 0.2651], ["Cl", "4e", 0.261, 0.6844, 0.0553], ["Cl", "4e", 0.3833, 0.211, 0.0598]], "relaxed_in": "r²SCAN+rVV10", "starting_structure": "a calculated one from the Alexandria database"}, "values": {"band_gap_eV": 6.78, "gap_type": "indirect, but nearly direct", "valence_top_at": "zone-boundary point k = (0.5, 0, 0)", "conduction_bottom_at": "Γ", "least_direct_gap_eV": 6.8, "least_direct_gap_at": "Γ", "band_gap_with_spin_orbit_eV": 6.77}, "ground_state": {"method": "r²SCAN+rVV10", "program": "dft", "energy_above_hull_meV_per_atom": 47, "band_gap_eV": 6.02, "magnetic_order": "none"}, "notes_on_the_results": {"notes": ["The gap with spin–orbit coupling is HSE06's, less the 0.01 eV that the coupling takes from the gap in r²SCAN on this structure."], "on_the_method": {"known_error": "In our tests on 19 halides to which it gave over 6 eV, HSE06 was 2 eV narrower than the measured gap on average."}}, "run_times": {"this_property": ["HSE06 single point with band energies (20 atoms, 8 k-points, bands at 5 k-points): 16 s on 16 vCPUs (Intel Xeon).", "r²SCAN single point (20 atoms, 18 k-points): 20 s on 4 vCPUs (Intel Xeon).", "r²SCAN single point (20 atoms, 75 k-points): 10 s on 16 vCPUs (Intel Xeon).", "r²SCAN single point with band energies, 2 runs (20 atoms, 18 k-points): 14 s (bands at 34 k-points) and 21 s (bands at 69 k-points) on 16 vCPUs (Intel Xeon).", "r²SCAN+SOC single point with band energies (20 atoms, 18 k-points, with a search for the band edges over many further k-points): 37 s on 16 vCPUs (Intel Xeon).", "Together these used 27 vCPU-minutes.", "Of these, the runs added for a study of the band edges with spin–orbit coupling (methods run: r²SCAN, r²SCAN+SOC) used 23 vCPU-minutes.", "A calculation may also rest on runs that weren't added for it."]}}